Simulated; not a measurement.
{"formula": "RhGe2Te2Se2", "space_group": "C2/m", "property": "orbital make-up of the electronic states", "method": {"name": "r²SCAN+rVV10, with Löwdin's projections of the states", "program": "our DFT code", "known_error": "In our tests on 61 crystals, our DFT code and VASP agreed within 0.05 eV on a centre and 1 point on a share nine times in ten, but another choice of orbitals often changes a share by 10 to 60% of itself, and typically moves a centre by 0.1 eV, or by 0.3 for an early metal's d and 0.7 for a metal's p."}, "notes": ["Our DFT code projects the states on free atoms' orbitals, made orthogonal by Löwdin's method, and our own script averages over energy, so counts and shares are approximate.", "A shell's centre is the mean energy of the middle 80% of its filled states, over all its element's atoms, and its marks are the means around their 10% and 90% points. Its count includes its share of the bonds, so a formally empty shell has one too.", "Energies are from the Fermi level, and states are counted down to −12 eV, or −17 for Ge 4s, Ge 4p, Te 5s, Te 5p and Se 4p. A shell may have gaps between its marks, so its centre is a mean and needn't be a level. Weight in a distant band can pull a mark far out, and the centre too.", "Densities of states are of both spins, and are converged to about 5%, except beside narrow peaks and in dips. Those at the Fermi level are averaged over about 0.1 eV, so beside a steep edge they take in its tail.", "The rest of the states lies in shells that aren't named, such as most elements' outer s, or in no orbital, as between the atoms. Most metals' empty p shells aren't projected on, so their neighbours' counts and shares take in part of that weight.", "These states are calculated without spin–orbit coupling, which would split Se 4p and Te 5p."], "values": {"filled_shells": {"Rh 4d": {"electrons_per_atom": 8.3, "centre_eV": -2.81, "lower_mark_eV": -4.9, "upper_mark_eV": -1.1}, "Ge 4s": {"electrons_per_atom": 1.5, "centre_eV": -8.35, "lower_mark_eV": -13.2, "upper_mark_eV": -3.2}, "Ge 4p": {"electrons_per_atom": 2.4, "centre_eV": null, "lower_mark_eV": null, "upper_mark_eV": -1.2}, "Te 5s": {"electrons_per_atom": 1.8, "centre_eV": -11.23, "lower_mark_eV": -12.3, "upper_mark_eV": -5.6}, "Te 5p": {"electrons_per_atom": 4.0, "centre_eV": -2.94, "lower_mark_eV": -5.8, "upper_mark_eV": -0.5}, "Se 4p": {"electrons_per_atom": 4.3, "centre_eV": -2.71, "lower_mark_eV": -6.3, "upper_mark_eV": -0.7}}, "states_at_the_fermi_level_per_eV_per_atom": 0.32, "mean_states_per_eV_per_atom_in_ranges_from_the_fermi_level": {"−1.5 to 0 eV": 0.64, "−0.3 to 0 eV": 0.4, "0 to 0.3 eV": 0.34, "0 to 1.5 eV": 0.18}, "shares_at_the_fermi_level_percent": {"Se 4p": 38, "Te 5p": 34, "Rh 4d": 11, "Ge 4p": 8, "Ge 4s": 5, "Te 5s": 1, "the rest": 3}, "states_at_the_fermi_level_per_eV_per_atom_of_its_element": {"Rh 4d": 0.25, "Ge 4s": 0.05, "Ge 4p": 0.09, "Te 5s": 0.011, "Te 5p": 0.38, "Se 4p": 0.43}}, "structure": {"cell": {"a": 11.431, "b": 3.797, "c": 8.654, "beta": 116.2}, "sites": [["Rh", "2a", 0, 0, 0], ["Ge", "4i", 0.2341, 0, 0.1931], ["Te", "4i", 0.4662, 0, 0.1862], ["Se", "4i", 0.1856, 0, 0.6049]], "relaxed_in": "r²SCAN+rVV10", "starting_structure": "a calculated one from the Alexandria database"}, "ground_state": {"method": "r²SCAN+rVV10", "program": "our DFT code", "energy_above_hull_meV_per_atom": 84, "magnetic_order": "none"}, "notes_on_the_results": {"notes": ["Part of Ge 4p lies far down, among the s bands, which pull its lower mark down to −11.9 eV, and can pull its centre too, which comes out at −4.23 eV, so neither is given as a value.", "Within 1.5 eV of the Fermi level the density of states, per eV and atom and averaged over about 0.1 eV, is highest (0.91) at the lower end of that range. Unaveraged, it is under 0.002, as in a gap or a very light band, from about +0.67 to +0.92 eV."]}, "run_times": {"this_property": ["Our DFT code, r²SCAN+rVV10 single point with density of states (7 atoms, 10×10×10 k-mesh, 19×19×19 k-mesh for the density of states): 94 s on 16 vCPUs (AMD EPYC)."]}}